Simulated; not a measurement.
{"fragment": "Mo(PF3)5", "formula": "MoP5F15", "face": "tetragonal MoSi₂(112)", "about": "Part of a network of reactions for the thermal atomic layer deposition of MoSi2 on itself. The slab was cut from the crystal at rev-vdW-DF2's lattice (a = 3.215, c = 7.867 Å), and is 8.3 Å thick, with its lowest 57% of atoms held and Si outermost. In rev-vdW-DF2 it had the lowest surface energy of 19 endings of 9 low-index faces that aren't polar, each in its smallest cell, at chemical potentials midway between those of the film's equilibria with its two neighbouring solids. In rev-vdW-DF2's tests of this slab with Cl, CO and an adatom, a finer k-mesh than the energies' moved an energy of adsorption by up to 0.02 eV (1.8%), a wider cell (where the site was the same) by 0.03 eV (2.3%), and more held layers by 0.09 eV (7.4%), where the percentages are of those energies' mean size. Its outer atoms shift off their symmetric places, in patterns that lie within 0.02 eV a cell of one another. The film is taken to be this form of the crystal, though it may grow in another, or be amorphous.", "method": "Plane-wave PAW DFT. rev-vdW-DF2 made the structures and vibrations, from starts that learned potentials proposed, and r²SCAN+rVV10, optB88-vdW and RPBE are single points on those structures. optB88-vdW is close kin to rev-vdW-DF2, so their agreement shows little, and RPBE has no dispersion, so it binds large fragments too weakly. A star marks what is adsorbed. Each fragment is alone in its cell on a clean face, where a film that grows is crowded and rough. Energies are electronic, with no zero-point energy unless they say so. The slab is Mo32Si80, with its lowest 64 atoms held, in a cell of 1.65 nm² by 27.5 Å, with a dipole correction. Its k-mesh is 2×2 shifted for structures and 2×2 shifted for energies, which are extrapolated from a Gaussian smearing of 0.2 eV. Each energy had a search for lower electronic states. rev-vdW-DF2's also tested for a magnet, and the other methods have spin only where it found one. Free molecules and solids were relaxed in rev-vdW-DF2 too, in cells and meshes of their own, and each method has one cutoff for them and the slab. Atoms count as bonded within 1.22 times the sum of their covalent radii plus 0.1 Å, and hollows of different stacking aren't told apart. Wavenumbers are with the slab held still, so by the reduced mass the stretch of a bond to one of its atoms is too low, by up to about half where that atom is much the lighter.", "search": "The learned potential PET-MAD relaxed 112 starts, which were made by docking it at random sites. It then tried 96 changes to the lowest. Another learned potential relaxed 144 more starts. DFT relaxed 4 of the proposed structures.", "known_errors": ["Against 9 binding energies of H, O and small molecules on Ru, Rh and Ir, derived from measurements, the mean absolute error was 0.33 eV (29% of the mean size) in rev-vdW-DF2, 0.49 (43%) in r²SCAN+rVV10, 0.33 (29%) in optB88-vdW and 0.29 (25%) in RPBE. In rev-vdW-DF2, all of them were too strong. RPBE's error is mostly that of NH₃ and two alkanes, which it binds too weakly or not at all. In rev-vdW-DF2, 7 differences between them of over 0.2 eV (0.61 on average) were 25% off, and 100% had the right sign. So rev-vdW-DF2 missed our pass mark (0.2 eV and 25%, with differences under 50% off and 85% right in sign). Trends between faces are barely tested. No measured case had a halogen, a precursor or a large ligand, or was on Mo or a compound.", "In all 26 whole reactions that were checked against tabulated enthalpies (of metal halides, carbonyls and RuO₄), all four methods put the way from the gaseous precursor to the film too far uphill, by a mean 1.6 to 1.9 eV a molecule (47% to 57% of the mean size). Their spread doesn't show this error, and how it's shared among the steps is unknown.", "A random 75 early fragments were searched again, about three times as hard and from another seed. In rev-vdW-DF2 that found a state over 0.1 eV lower (3% of a mean formation energy) in 6 of them, by at most 0.8 eV. The larger ones among them had had about 50 to 65 starts on PET-MAD, where later ones have 112."], "first_starts_that_became_something_else_on_PET-MAD": {"Mo(PF2)2(PF3)3* + 2 F*": 14, "Mo(PF2)2(PF)(PF3)2* + 4 F*": 10, "Mo(PF2)3(PF3)2* + 3 F*": 8, "Mo(PF2)(PF)(PF3)3* + 3 F*": 8, "others": 37}, "formation_energy_eV": {"reaction": "Mo(solid) + 15 HF(g) + 5 PH3(g) → Mo(PF3)5* + 15 H2(g)", "rev-vdW-DF2": -10.4, "r²SCAN+rVV10": -11.53, "optB88-vdW": -11.45, "RPBE": -5.99, "range": "5.54 eV, 56% of their mean size (1.13 eV without RPBE)", "signs": "agree"}, "in_rev-vdW-DF2": {"bonded": "Mo to 1 Si", "bonds_to_the_slab_Å": {"Mo1–Si(s)": [2.7]}, "own_bonds_Å": {"Mo1–P3": 2.35, "F2–P3": 1.59, "P3–F4": 1.58, "P3–F5": 1.59, "Mo1–P7": 2.36, "F6–P7": 1.6, "P7–F8": 1.59, "P7–F9": 1.58, "Mo1–P11": 2.34, "F10–P11": 1.58, "P11–F12": 1.59, "P11–F13": 1.6, "Mo1–P15": 2.33, "F14–P15": 1.58, "P15–F16": 1.58, "P15–F17": 1.58, "Mo1–P19": 2.35, "F18–P19": 1.58, "P19–F20": 1.6, "P19–F21": 1.59}, "bader_charge_e": -0.48, "bader_charges_e": {"Mo1": 0.56, "F2": -0.81, "P3": 2.19, "F4": -0.79, "F5": -0.82, "F6": -0.82, "P7": 2.2, "F8": -0.8, "F9": -0.79, "F10": -0.79, "P11": 2.18, "F12": -0.81, "F13": -0.82, "F14": -0.79, "P15": 2.23, "F16": -0.79, "F17": -0.79, "F18": -0.79, "P19": 2.18, "F20": -0.81, "F21": -0.81}, "work_function_eV": {"clean": 4.59, "with_it": 5.47}, "largest_move_of_a_slab_atom_Å": 0.43, "wavenumbers_cm-1": "15 19 22 24 35 44 46 48 52 57 64 71 76 78 85 100 109 110 171 184 185 198 199 201 203 205 208 213 216 219 304 318 319 340 344 350 356 361 367 369 395 396 397 469 470 483 485 501 745 750 757 764 775 781 784 788 795 799 810 815 831 833 873", "poses_and_their_eV_above_it_on_the_structures_mesh": [["Mo to 1 Si", 0.0], ["Mo to 1 Si", 0.02]], "structure_Å": "Mo1 0.00 0.00 3.12; F2 -1.95 2.85 2.98; P3 -0.46 2.31 3.15; F4 -0.10 3.14 4.45; F5 0.23 3.33 2.13; F6 3.35 0.10 2.10; P7 2.29 0.54 3.22; F8 2.75 2.06 3.31; F9 3.14 0.00 4.44; F10 -3.12 -0.38 4.48; P11 -2.28 -0.53 3.14; F12 -2.78 -2.00 2.79; F13 -3.33 0.25 2.22; F14 1.11 0.43 6.35; P15 -0.14 0.07 5.44; F16 -1.16 1.07 6.11; F17 -0.59 -1.22 6.24; F18 0.67 -3.05 4.54; P19 0.62 -2.26 3.18; F20 2.09 -2.67 2.70; F21 -0.16 -3.39 2.36; Si(s) -0.03 -0.13 0.42"}, "run_times": ["a search for a fragment's poses with the learned potential PET-MAD (133 atoms): 1,992 s on 16 vCPUs (AMD EPYC).", "relaxations with a learned potential, and not DFT (133 atoms): 46 s on one shared H100.", "rev-vdW-DF2 relaxation of a slab, 5 runs (112 to 133 atoms): 64 to 573 s each on 16 vCPUs (AMD EPYC).", "rev-vdW-DF2 single point on a slab, with a search for lower electronic states, 3 runs (112 to 133 atoms): 41 to 381 s each on 16 vCPUs (AMD EPYC).", "r²SCAN+rVV10 single point on a slab, with a search for lower electronic states, 2 runs (112 to 133 atoms): 120 to 140 s each on 16 vCPUs (AMD EPYC).", "optB88-vdW single point on a slab, with a search for lower electronic states, 2 runs (112 to 133 atoms): 40 to 70 s each on 16 vCPUs (AMD EPYC).", "RPBE single point on a slab, with a search for lower electronic states, 2 runs (112 to 133 atoms): 36 to 61 s each on 16 vCPUs (AMD EPYC).", "rev-vdW-DF2 force constants of an adsorbate by finite differences in the DFT code, 4 runs (133 atoms): 867 to 1,172 s each on 16 vCPUs (AMD EPYC)."]}